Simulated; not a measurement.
{"formula": "In3NpF7", "space_group": "Cm", "property": "magnetic ordering temperature, exchange couplings and magnons", "method": {"name": "r²SCAN+U (U = 1 eV on Np) fit to collinear orders' energies, with a classical Monte Carlo", "program": "The DFT code and UppASD 6.0.2", "known_error": "Our tests had too few crystals with such spins to give its error."}, "notes": ["These values belong to the calculated collinear order, which may well not be the real one, and another order would have others.", "The couplings are from the energies of collinear orders, with the relaxed crystal held. 10 runs were made, in cells of up to 22 atoms. The k-meshes have 24 to 27 points.", "The remaining notes are on the crystal's structure and ground state.", "The ground state's moments on neptunium are the spins alone, without the orbital moments that spin–orbit coupling brings. The real moments on neptunium, and their order, may be quite different, or they may vanish.", "r²SCAN+U can choose the wrong magnetic order, or give one to a crystal that really has none."], "caution": "The crystal's structure or ground state is in some doubt; see the notes after the results.", "structure": {"cell": {"a": 8.746, "b": 8.039, "c": 7.55, "beta": 118.21}, "sites": [["In", "2a", 0, 0, 0], ["In", "4b", 0.0859, 0.2469, 0.6194], ["Np", "2a", 0.564, 0, 0.1727], ["F", "2a", -0.2133, 0, 0.1176], ["F", "2a", 0.4243, 0, 0.3447], ["F", "2a", 0.7266, 0, 0.7185], ["F", "4b", 0.1856, 0.2901, 0.3762], ["F", "4b", 0.4073, 0.1833, 0.9448]], "relaxed_in": "r²SCAN+U (U = 1 eV on Np)", "starting_structure": "a calculated one from the Alexandria database"}, "values": {"curie_temperature_K": null}, "ground_state": {"method": "r²SCAN+U", "program": "dft", "energy_above_hull_meV_per_atom": 160, "magnetic_order": "ferromagnetic", "kind_of_order_is_decided_in_this_method": false}, "notes_on_the_results": {"notes": ["Because of the f moments of Np, none of the figures below is given as a value.", "They are fitted to E = −Σ J e·e over pairs of unit vectors, so a positive J favours parallel spins. There are 5 couplings, out to 8.4 Å, which take in those of longer bonds. They have as many terms as there are energies, so nothing tests the fit. The spins are Np 3.0 μB, by the orders' net moments. Spin–orbit coupling is left out, and the functional describes the f moments of Np badly, so what follows may be far from the truth.", "No coupling reaches 0.01 meV, so its spins are as good as free, and there are no values.", "The remaining notes are on the crystal's structure and ground state.", "The crystal's relaxation moved far from the starting structure.", "The magnetic order is undecided, since the lowest states are too close to rank with confidence.", "The gap depends on the order: in r²SCAN+U and on the same k-points, another state, with opposed spins and no net moment, has a gap that is 0.07 eV wider."]}, "run_times": {"this_property": ["r²SCAN+U single point, 4 runs (22 atoms, 24 k-points, spin-polarised): 86 s to 3.8 min each on 4 vCPUs (Intel Xeon), summing to 9.7 min.", "r²SCAN+U single point, 6 runs (22 atoms, spin-polarised): from 14 s (3×3×3 k-mesh) to 1.9 min (24 k-points) on 16 vCPUs, summing to 6.2 min.", "Together these used 2.3 vCPU-hours."]}}